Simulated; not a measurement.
{"material": "amorphous SiO₂/largely crystalline HfO₂ with an oxide layer of 75% Ta and 25% In", "family": "dipole layers between amorphous silica and largely crystalline hafnia", "design": {"dopant": "In", "codopant": "Ta", "share": 75}, "added_cations_1e14_per_cm2": {"In": 1.81, "Ta": 5.44}, "method": "Learned potentials made this structure. NEP89 quenched the two films, and PET-MAD relaxed them, and then, with every mass set to 25 u, melted the middle of the stack at 5000 K, held it at 3200 K for 4.5 ps, cooled it to 1400 K in 9 ps and then to 100 K, and relaxed it. r²SCAN at 500 eV (PAW, Γ point, dipole correction) then relaxed it for up to 12 steps, towards 0.12 eV/Å. Atoms tagged 0 stayed where the potentials put them, and those tagged 2 moved as one body. The undoped stacks' and crystalline oxides' values were calculated beforehand in the DFT code, with the same PAW files. A threshold shift is the vacuum step of a blank, which is the same stack with a layer of HfO₂, less this stack's.", "check_against_measurements": "This method missed its check: for six elements, differences between mean shifts were 0.32 V off, where 0.25 was allowed and predicting no change gives 0.44. That supports a large change's direction, and not its size. The other quantities are unchecked. No measured shift was compared for In.", "limits": "There is no silicon channel, gate metal or fixed charge, and the layer was put at the interface by hand. The potentials have no explicit long-range electrostatics. PET-MAD's energies favour large dipoles more than r²SCAN's do, so it probably exaggerates differences between layers. The slab's free faces can set its gap. The melt's height is fixed by an assumed volume for each oxide, which the added thickness mostly repeats.", "note": "This is one small glass. Its step scatters from glass to glass by 0.6 to 1.2 V, depending on the layer, so only the mean of many is a prediction. A state's shares are as the DFT code divides it among the atoms, and another division would give other shares.", "zero_of_the_shifts": "The blank only adds HfO₂ to HfO₂, which should shift nothing, yet its vacuum step lies 0.26 ± 0.05 V from that of the stack with no layer, for an unknown cause. So the zero of these shifts is unsure by about that much, and those from the blank were mostly more negative than the measured ones. This layer's mean shift is negative from the blank and positive from the stack with no layer, so the calculation doesn't show which way it moves a threshold.", "threshold_shift_of_all_cells_V": {"mean": -0.148, "standard_error": 0.063, "cells": 125, "mean_from_the_stack_with_no_layer": 0.108}, "r2SCAN": {"vacuum_step_hafnia_less_silica_eV": -0.292, "slab_gap_eV": 2.707, "highest_filled_state_shares": {"Si": 0.0, "O": 0.95, "Hf": 0.05, "In": 0.0, "Ta": 0.0}, "lowest_empty_state_shares": {"Si": 0.01, "O": 0.45, "Hf": 0.03, "In": 0.4, "Ta": 0.1}, "threshold_shift_V": -0.975, "largest_force_left_eV_per_angstrom": 0.089, "dopants": {"In": {"effective_coordination_number": 3.96, "oxygen_bond_angstrom": 2.039, "share_of_its_oxygens_on_Si": 0.38, "share_of_its_oxygens_on_Hf": 0.38}, "Ta": {"effective_coordination_number": 4.88, "oxygen_bond_angstrom": 1.93, "share_of_its_oxygens_on_Si": 0.31, "share_of_its_oxygens_on_Hf": 0.58}}, "Si_O_Si_bridges": 42, "oxygens_on_one_Si": 12, "O_O_bonds": 0}, "structure_from_the_learned_potentials": {"cell_angstrom": [10.5, 10.5, 30.0], "elements": "Si O Si O O O O O O Si O O Si O O O Si O O O Si O O O Si O O O O O Si O Si Si Si Si Si Si O O O O O Si Si O O O Si O O Si O Si Si O O Si O Si O O O O Si O O O O O Si O O O O Hf O O O O Hf O O Hf O Hf Hf O O O O O Hf O Hf O Hf O Hf Hf Hf O Hf O Hf O Hf O Hf O O Hf O O Hf O Hf O O O O O O Hf Hf Hf Hf O O O O Hf O O O O O O O O O Hf O O In O O O O O O O O Ta O O O O Ta O Ta O In O O Ta Ta O O Ta", "tags": "11010110011110111000000011111010111100011100100100101001100110111001000112222112122212121111211211121212221122211211221112111221122222221111221211111111111111111111111111", "positions_angstrom": [[9.132, 3.696, 13.124], [6.92, 4.974, 14.86], [9.562, 9.841, 6.674], [0.63, 9.127, 12.005], [8.583, 8.67, 6.066], [10.434, 3.546, 12.177], [9.976, 10.295, 10.127], [3.155, 3.699, 8.23], [9.185, 4.072, 5.97], [8.956, 2.216, 15.827], [2.399, 10.38, 10.402], [2.932, 9.918, 12.962], [7.629, 8.262, 9.872], [2.905, 9.26, 7.962], [4.022, 8.394, 10.234], [6.047, 3.171, 10.329], [2.685, 9.03, 9.548], [1.441, 1.63, 7.665], [7.373, 2.01, 6.149], [2.531, 6.176, 7.679], [7.741, 3.559, 6.601], [5.068, 5.57, 7.959], [2.299, 7.861, 5.739], [6.284, 1.317, 8.421], [1.802, 10.307, 11.932], [1.24, 2.879, 9.95], [9.153, 7.863, 10.379], [2.536, 1.099, 18.763], [7.408, 9.853, 9.992], [8.574, 0.166, 7.691], [6.606, 0.3, 12.737], [7.752, 3.458, 8.256], [5.147, 8.243, 11.411], [7.047, 2.466, 9.288], [6.282, 3.298, 11.935], [8.529, 0.344, 10.585], [7.122, 0.737, 7.164], [2.515, 6.272, 6.062], [0.587, 4.054, 7.685], [1.169, 1.293, 12.164], [6.0, 1.814, 12.582], [3.488, 5.49, 10.146], [2.121, 0.061, 5.761], [1.067, 1.28, 6.096], [10.481, 9.947, 16.037], [4.037, 5.784, 5.585], [10.129, 0.573, 5.762], [1.269, 8.184, 9.703], [3.575, 5.255, 8.514], [0.416, 9.106, 7.186], [7.798, 3.774, 12.234], [7.108, 8.424, 6.765], [8.964, 2.511, 14.219], [5.492, 5.781, 6.399], [1.964, 9.177, 6.636], [8.061, 7.367, 16.268], [5.597, 0.295, 18.355], [1.657, 3.068, 8.401], [7.347, 8.009, 8.325], [1.222, 2.782, 11.555], [6.488, 7.558, 10.766], [6.373, 9.893, 6.606], [1.883, 6.202, 12.583], [2.573, 3.584, 12.019], [0.003, 8.785, 10.535], [0.985, 2.749, 5.387], [1.237, 5.369, 5.514], [8.301, 1.852, 10.113], [6.233, 7.219, 6.133], [6.572, 4.59, 6.073], [0.334, 4.105, 6.084], [7.418, 9.752, 16.684], [2.422, 3.475, 17.429], [2.389, 8.196, 22.792], [0.626, 3.263, 24.608], [4.138, 7.083, 23.079], [5.884, 5.676, 22.593], [0.714, 6.754, 20.772], [3.144, 2.145, 14.551], [7.642, 0.456, 24.544], [5.913, 0.687, 20.364], [4.134, 3.267, 24.606], [0.633, 0.454, 24.55], [4.132, 1.832, 23.081], [1.523, 9.747, 15.82], [0.638, 7.08, 23.086], [7.779, 3.335, 18.885], [7.63, 3.266, 24.603], [6.876, 10.452, 14.307], [9.471, 3.628, 16.524], [4.757, 10.092, 15.744], [5.39, 9.305, 20.427], [9.38, 4.416, 24.181], [10.113, 9.156, 17.443], [5.783, 7.47, 20.32], [2.376, 0.419, 22.596], [9.224, 5.826, 20.45], [7.895, 4.391, 20.473], [9.449, 0.754, 20.39], [2.38, 4.415, 24.181], [0.828, 8.117, 19.016], [5.882, 2.947, 22.786], [8.535, 5.408, 15.898], [4.131, 5.707, 24.547], [0.628, 1.829, 23.079], [4.144, 8.515, 24.607], [5.591, 6.159, 14.097], [7.04, 7.629, 13.752], [5.883, 4.417, 24.175], [7.638, 8.516, 24.605], [5.889, 8.199, 22.784], [3.792, 2.593, 18.82], [0.706, 1.572, 20.969], [9.381, 5.676, 22.6], [0.795, 4.717, 17.442], [5.241, 7.074, 15.851], [9.391, 9.668, 24.176], [9.392, 8.197, 22.792], [3.029, 4.005, 20.0], [9.965, 0.983, 16.082], [7.653, 7.073, 20.967], [0.643, 8.512, 24.613], [5.893, 2.675, 19.166], [2.636, 5.845, 20.291], [2.196, 0.168, 20.419], [7.633, 1.832, 23.075], [5.891, 9.665, 24.176], [7.634, 1.56, 20.987], [4.66, 4.618, 16.71], [5.886, 0.423, 22.593], [7.629, 5.708, 24.553], [7.638, 7.082, 23.08], [4.135, 0.456, 24.549], [2.379, 2.944, 22.796], [9.387, 0.422, 22.589], [2.374, 5.671, 22.597], [4.575, 7.069, 12.431], [4.531, 2.167, 16.735], [4.077, 1.427, 20.8], [4.02, 6.977, 21.091], [0.632, 5.704, 24.558], [2.39, 9.665, 24.181], [8.05, 9.839, 19.504], [9.38, 2.95, 22.787], [0.848, 5.84, 14.246], [1.74, 6.248, 18.423], [3.776, 5.052, 14.23], [4.633, 6.183, 18.928], [7.314, 5.018, 17.597], [9.398, 5.109, 13.93], [2.537, 8.829, 19.569], [5.618, 9.657, 12.107], [0.261, 9.7, 20.126], [8.19, 8.629, 18.147], [9.996, 4.651, 18.938], [7.453, 1.989, 16.412], [9.583, 9.204, 14.824], [8.147, 0.284, 12.17], [7.756, 8.821, 14.97], [6.593, 7.623, 18.402], [3.41, 5.265, 12.046], [1.54, 4.288, 15.382], [3.041, 0.116, 14.83], [10.496, 6.159, 16.142], [9.33, 7.284, 18.927], [5.839, 0.784, 16.639], [5.636, 6.02, 17.368], [9.126, 1.908, 18.84], [5.315, 4.522, 12.388], [3.326, 3.614, 15.619]]}, "structure_after_r2SCAN": {"cell_angstrom": [10.5, 10.5, 30.0], "elements": "Si O Si O O O O O O Si O O Si O O O Si O O O Si O O O Si O O O O O Si O Si Si Si Si Si Si O O O O O Si Si O O O Si O O Si O Si Si O O Si O Si O O O O Si O O O O O Si O O O O Hf O O O O Hf O O Hf O Hf Hf O O O O O Hf O Hf O Hf O Hf Hf Hf O Hf O Hf O Hf O Hf O O Hf O O Hf O Hf O O O O O O Hf Hf Hf Hf O O O O Hf O O O O O O O O O Hf O O In O O O O O O O O Ta O O O O Ta O Ta O In O O Ta Ta O O Ta", "tags": "11010110011110111000000011111010111100011100100100101001100110111001000112222112122212121111211211121212221122211211221112111221122222221111221211111111111111111111111111", "positions_angstrom": [[9.099, 3.786, 13.142], [6.904, 5.128, 14.86], [9.562, 9.841, 6.674], [0.625, 9.172, 12.017], [8.583, 8.67, 6.066], [10.388, 3.58, 12.178], [9.964, 10.323, 10.138], [3.155, 3.699, 8.23], [9.185, 4.072, 5.97], [8.903, 2.348, 15.864], [2.396, 10.406, 10.418], [2.908, 9.996, 13.007], [7.625, 8.275, 9.874], [2.905, 9.26, 7.962], [4.024, 8.429, 10.221], [6.043, 3.214, 10.31], [2.679, 9.06, 9.558], [1.441, 1.63, 7.665], [7.373, 2.01, 6.149], [2.531, 6.176, 7.679], [7.741, 3.559, 6.601], [5.068, 5.57, 7.959], [2.299, 7.861, 5.739], [6.284, 1.317, 8.421], [1.792, 10.357, 11.949], [1.22, 2.895, 9.946], [9.148, 7.895, 10.392], [2.477, 1.299, 18.835], [7.406, 9.867, 9.976], [8.574, 0.166, 7.691], [6.568, 0.348, 12.726], [7.752, 3.458, 8.256], [5.14, 8.282, 11.406], [7.035, 2.476, 9.292], [6.256, 3.356, 11.923], [8.512, 0.356, 10.599], [7.122, 0.737, 7.164], [2.515, 6.272, 6.062], [0.587, 4.054, 7.685], [1.154, 1.341, 12.165], [5.98, 1.863, 12.546], [3.484, 5.513, 10.137], [2.121, 0.061, 5.761], [1.067, 1.28, 6.096], [10.415, 10.09, 16.051], [4.037, 5.784, 5.585], [10.129, 0.573, 5.762], [1.263, 8.219, 9.717], [3.575, 5.255, 8.514], [0.416, 9.106, 7.186], [7.766, 3.843, 12.242], [7.108, 8.424, 6.765], [8.912, 2.62, 14.25], [5.492, 5.781, 6.399], [1.964, 9.177, 6.636], [8.023, 7.504, 16.329], [5.452, 0.445, 18.438], [1.657, 3.068, 8.401], [7.347, 8.009, 8.325], [1.185, 2.832, 11.559], [6.477, 7.584, 10.767], [6.373, 9.893, 6.606], [1.864, 6.254, 12.585], [2.529, 3.642, 12.019], [-0.003, 8.818, 10.552], [0.985, 2.749, 5.387], [1.237, 5.369, 5.514], [8.276, 1.861, 10.127], [6.233, 7.219, 6.133], [6.572, 4.59, 6.073], [0.334, 4.105, 6.084], [7.304, 9.873, 16.726], [2.428, 3.691, 17.508], [2.368, 8.365, 22.856], [0.605, 3.432, 24.671], [4.116, 7.252, 23.142], [5.862, 5.845, 22.657], [0.69, 6.933, 20.837], [3.106, 2.312, 14.597], [7.621, 0.625, 24.608], [5.899, 0.843, 20.437], [4.112, 3.436, 24.669], [0.611, 0.623, 24.614], [4.11, 2.001, 23.144], [1.455, 9.885, 15.796], [0.616, 7.249, 23.149], [7.773, 3.503, 18.965], [7.608, 3.435, 24.667], [6.798, 10.539, 14.298], [9.405, 3.763, 16.551], [4.689, 10.314, 15.784], [5.43, 9.452, 20.491], [9.359, 4.584, 24.244], [10.063, 9.31, 17.465], [5.766, 7.609, 20.402], [2.355, 0.588, 22.659], [9.199, 6.006, 20.518], [7.864, 4.576, 20.538], [9.428, 0.926, 20.452], [2.358, 4.584, 24.244], [0.807, 8.294, 19.07], [5.86, 3.116, 22.849], [8.497, 5.546, 15.93], [4.109, 5.876, 24.61], [0.606, 1.998, 23.142], [4.123, 8.684, 24.671], [5.539, 6.306, 14.174], [7.009, 7.746, 13.767], [5.862, 4.586, 24.238], [7.616, 8.684, 24.669], [5.867, 8.368, 22.847], [3.768, 2.758, 18.914], [0.673, 1.749, 21.03], [9.36, 5.844, 22.663], [0.772, 4.906, 17.505], [5.247, 7.286, 15.886], [9.37, 9.837, 24.24], [9.37, 8.366, 22.856], [3.018, 4.178, 20.084], [9.928, 1.132, 16.128], [7.643, 7.244, 21.032], [0.621, 8.681, 24.676], [5.887, 2.813, 19.204], [2.602, 6.009, 20.382], [2.163, 0.346, 20.483], [7.612, 2.001, 23.138], [5.869, 9.834, 24.239], [7.614, 1.741, 21.041], [4.652, 4.853, 16.661], [5.864, 0.592, 22.657], [7.608, 5.877, 24.616], [7.616, 7.252, 23.143], [4.113, 0.625, 24.612], [2.358, 3.112, 22.859], [9.365, 0.591, 22.652], [2.353, 5.84, 22.661], [4.559, 7.132, 12.436], [4.493, 2.381, 16.804], [4.052, 1.581, 20.853], [3.98, 7.166, 21.141], [0.61, 5.873, 24.621], [2.368, 9.834, 24.244], [8.001, 10.034, 19.522], [9.359, 3.119, 22.851], [0.821, 5.967, 14.271], [1.71, 6.418, 18.491], [3.743, 5.173, 14.22], [4.634, 6.294, 18.986], [7.275, 5.16, 17.636], [9.384, 5.196, 13.943], [2.508, 9.02, 19.608], [5.584, 9.71, 12.076], [0.224, 9.871, 20.17], [8.164, 8.797, 18.195], [9.935, 4.834, 18.962], [7.401, 2.098, 16.436], [9.493, 9.36, 14.86], [8.117, 0.291, 12.175], [7.671, 8.945, 15.012], [6.569, 7.784, 18.48], [3.39, 5.309, 12.061], [1.513, 4.449, 15.451], [2.978, 0.289, 14.848], [10.453, 6.304, 16.171], [9.3, 7.474, 19.002], [5.766, 0.953, 16.742], [5.632, 6.213, 17.428], [9.116, 2.077, 18.897], [5.266, 4.549, 12.383], [3.298, 3.775, 15.686]]}, "run_times": ["melt and quench of 2 cells with the learned potential PET-MAD, 64 runs (170 atoms): 2,376 to 5,275 s each on 4 vCPUs (AMD EPYC, Intel Xeon).", "r²SCAN relaxation, 128 runs (170 atoms): 103 to 959 s each on 16 vCPUs (AMD EPYC, Intel Xeon).", "HSE06 single point, 4 runs (170 atoms): 453 to 756 s each on 16 vCPUs (AMD EPYC, Intel Xeon)."]}